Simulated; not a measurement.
{"formula": "AgPO3", "space_group": "P2_1/c", "property": "effective masses", "method": {"name": "r²SCAN without spin–orbit coupling or phonons, as the bare bands' conductivity masses, averaged over each edge's carriers at 300 K", "program": "The DFT code and BoltzTraP2 26.3.1", "known_error": "We have no test on bands as narrow as its holes', whose masses depend strongly on the functional, and whose real carriers often hop as small polarons, while in our tests the electrons' masses of 12 semiconductors were 8% off HSE06's."}, "notes": ["A carrier's mass is the harmonic mean over directions.", "The distance to the next band is the least at one k-point, among the states within 0.1 eV of the edge.", "Coordinates of k are in the reciprocal axes of the conventional cell.", "The remaining notes are on the crystal's structure and ground state.", "A crystal with this formula and space group has been made, but this one began from another, predicted structure, and needn't have the same arrangement of atoms.", "r²SCAN puts Cu's and Ag's filled d levels too high, so such a compound's gap is typically 0.8 to 1.5 eV too narrow, and can close."], "caution": "The crystal's structure or ground state is in some doubt; see the notes after the results.", "values": {"electron_mass_mₑ": 0.57, "electron_masses_by_direction_mₑ": {"at 28° from the normal to the bc plane": 0.5, "along b": 0.53, "at 6° from [10−1]": 0.69}, "electron_density_of_states_mass_mₑ": 0.56, "effective_density_of_conduction_states_at_300_K_per_cm3": 1.1e+19, "conduction_bottom_at": "Γ", "distance_to_the_next_conduction_band_eV": 1.13, "hole_mass_mₑ": 4.0, "hole_masses_by_direction_mₑ": {"at 11° from a": 1.6, "at 11° from the normal to the ab plane": 11, "along b": 39}, "hole_density_of_states_mass_mₑ": 7.3, "effective_density_of_valence_states_at_300_K_per_cm3": 4.9e+20, "valence_top_at": "zone-boundary point k = (0.5, 0, 0)", "distance_to_the_next_valence_band_eV": 0.0}, "structure": {"cell": {"a": 5.825, "b": 4.278, "c": 11.272, "beta": 109.72}, "sites": [["Ag", "4e", 0.1685, 0.139, 0.4222], ["P", "4e", 0.3563, 0.6277, 0.6709], ["O", "4e", 0.1174, 0.4928, 0.6679], ["O", "4e", 0.4335, 0.6309, 0.2868], ["O", "4e", 0.3842, 0.7256, 0.0565]], "relaxed_in": "r²SCAN", "starting_structure": "a calculated one from the Alexandria database"}, "ground_state": {"method": "r²SCAN", "program": "dft", "energy_above_hull_meV_per_atom": 14, "magnetic_order": "none"}, "notes_on_the_results": {"notes": ["The remaining notes are on the crystal's structure and ground state.", "The crystal's relaxation moved far from the starting structure.", "The crystal lies 14 meV per atom above another structure of this formula, a measured one (COD 2229539) in space group P2_1/c too but with its atoms arranged differently."]}, "run_times": {"this_property": ["r²SCAN single point with band energies, 5 runs (20 atoms, 36 k-points): from 10 s (bands at 66 k-points) to 34 s (bands at 320 k-points) on 16 vCPUs (AMD EPYC), summing to 1.8 min.", "BoltzTraP2, band interpolation and Boltzmann transport (20 atoms, 4 bands, 581 irreducible k-points): 8 s on 4 vCPUs (AMD EPYC).", "Together these used 29 vCPU-minutes."]}}